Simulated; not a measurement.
{"formula": "SrCdAs2O7", "space_group": "P-1", "property": "orbital make-up of the electronic states", "method": {"name": "r²SCAN, with Löwdin's projections of the states", "program": "our DFT code", "known_error": "In our tests on 61 crystals, our DFT code and VASP agreed within 0.05 eV on a centre and 1 point on a share nine times in ten, but another choice of orbitals often changes a share by 10 to 60% of itself, and typically moves a centre by 0.1 eV, or by 0.3 for an early metal's d and 0.7 for a metal's p."}, "notes": ["Our DFT code projects the states on free atoms' orbitals, made orthogonal by Löwdin's method, and our own script averages over energy, so counts and shares are approximate.", "A shell's centre is the mean energy of the middle 80% of its filled states, over all its element's atoms, and its marks are the means around their 10% and 90% points. Its count includes its share of the bonds, so a formally empty shell has one too.", "What a shell has below the lowest energy that is counted, as in the 2s bands of N, O and F, is left out, so its count can be short.", "In our tests against measurement (in arXiv:1505.05245 and arXiv:2007.11150), r²SCAN put the d states of Zn and Cd 1.6 to 3.2 eV too high.", "Energies are from the valence-band top, and states are counted down to −12 eV, or −17 for Cd 4d and As 4s. A shell may have gaps between its marks, so its centre is a mean and needn't be a level. Weight in a distant band can pull a mark far out, and the centre too.", "The shares of the highest filled and the lowest empty state are means over any states that are degenerate with them. Those within 0.3 eV can differ, since a flatter band nearby can outweigh that state.", "The empty d shell of Sr is projected on for the shares, and not for the counts.", "The d shell of Sr is wide enough to take in part of the neighbours' states, so its weight in the filled states can be too high.", "The remaining notes are on the crystal's structure and ground state.", "The gap in r²SCAN is typically 20 to 30% too narrow, by our tests."], "caution": "Some of these results are doubtful; see the notes after them.", "values": {"filled_shells": {"Cd 4d": {"electrons_per_atom": 9.9, "centre_eV": -5.85, "lower_mark_eV": -6.4, "upper_mark_eV": -3.9}, "As 4s": {"electrons_per_atom": 0.5, "centre_eV": -8.3, "lower_mark_eV": -9.4, "upper_mark_eV": -5.7}, "As 4p": {"electrons_per_atom": 1.2, "centre_eV": -4.47, "lower_mark_eV": -7.0, "upper_mark_eV": -2.4}, "O 2p": {"electrons_per_atom": 5.0, "centre_eV": -2.16, "lower_mark_eV": -5.7, "upper_mark_eV": -0.5}}, "shares_within_0.3_eV_of_the_valence_band_top_percent": {"O 2p": 92, "Cd 4d": 6, "As 4p": 1, "the rest": 2}, "shares_within_0.3_eV_of_the_conduction_band_bottom_percent": {"O 2p": 16, "As 4s": 15, "As 4p": 1, "the rest": 68}, "shares_of_the_highest_filled_state_percent": {"O 2p": 91, "Cd 4d": 7, "the rest": 2}, "shares_of_the_lowest_empty_state_percent": {"As 4s": 14, "O 2p": 13, "As 4p": 1, "the rest": 72}}, "structure": {"cell": {"a": 5.798, "b": 7.157, "c": 7.49, "alpha": 100.93, "beta": 90.22, "gamma": 98.94}, "sites": [["Sr", "2i", 0.1847, 0.274, 0.4365], ["Cd", "2i", 0.1838, 0.1678, 0.9004], ["As", "2i", 0.2935, 0.6693, 0.8856], ["As", "2i", 0.3179, 0.7796, 0.3215], ["O", "2i", 0.0914, 0.8155, 0.8753], ["O", "2i", 0.1066, 0.9155, 0.3217], ["O", "2i", 0.2144, 0.4465, 0.7696], ["O", "2i", 0.2646, 0.6357, 0.4719], ["O", "2i", 0.2895, 0.6204, 0.1081], ["O", "2i", 0.4081, 0.1029, 0.6598], ["O", "2i", 0.4343, 0.2244, 0.1427]], "relaxed_in": "r²SCAN", "starting_structure": "a calculated one from the Materials Project"}, "ground_state": {"method": "r²SCAN", "program": "our DFT code", "energy_above_hull_meV_per_atom": 0, "magnetic_order": "none"}, "notes_on_the_results": {"notes": ["The rest of the states lies in shells that aren't named, such as most elements' outer s, or in no orbital, as between the atoms. At the conduction-band bottom it is so large that the named shells are a poor description. Most metals' empty p shells aren't projected on, so their neighbours' counts and shares take in part of that weight."]}, "run_times": {"this_property": ["Our DFT code, r²SCAN single point with density of states, 2 runs (22 atoms, 80 k-points, 640-point k-mesh for the density of states): 73 to 75 s each on 16 vCPUs (AMD EPYC).", "Of these, the runs added for the analysis of the shells (methods run: r²SCAN) used 19 vCPU-minutes.", "Of these, the runs added for the analysis of the band edges (methods run: r²SCAN) used 20 vCPU-minutes.", "A calculation may also rest on runs that weren't added for it."]}}